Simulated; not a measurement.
{"series": "the O 1s line of O that is bonded to two In and one Al at an interface, from that of the amorphous Al₂O₃ there, by the stack", "what_changes": "the stack, and the atom's own place and strain", "about": "These values are gathered from the members' own records, and the series may have further members that aren't given here. A pair of members is compared in the methods that have both. The methods disagree on it if two put it in opposite orders, each by more than any stated margin, and it's otherwise too close to tell if one is within that margin. Signs are counted likewise. A percentage is null where the mean size is within the margin. Agreement between methods doesn't show that they're right.", "quantities": [{"quantity": "its shift, in eV", "methods_and_checks": [{"for": ["O103 in a stack of Al₂O₃ on In-terminated InAs(001), 0.2 Å into the InAs from interface 2", "O91 in a stack of Al₂O₃ on In-terminated InAs(001), 0.1 Å into the amorphous Al₂O₃ from interface 1"], "about": "XPS binding energies by ΔSCF in VASP 6.6.1, with plane waves to 420 eV and PAW potentials, in the screened hybrid HSE06, the meta-GGA r²SCAN and the GGA PBEsol, each self-consistent. A binding energy is the total energy with one core electron taken from one atom, less the ground state's, with the atoms held. The valence electrons relax about the hole. The hole is spherical and has no spin, and the other core electrons are frozen, so there are no multiplets, spin–orbit splittings, satellites or widths. The structures were relaxed beforehand in our DFT code's HSE06. The runs have the one k-point (¼, ¼, ¼). The electron leaves the cell, and the hole's periodic images are removed by this study's own solution of Komsa and Pasquarello's model, with the layers' calculated optical permittivities. That leaves a lone hole at its nearest interface, with the thick layer on each side going on for ever, and with any layer of under 8.5 Å between them as it is. No layer has free carriers. Each binding energy is calculated as a difference from the same line in a gas, and put on an absolute scale by the measured O 1s at 539.9 eV in H₂O (as given in Huang, J. Chem. Theory Comput., 20, 7990, 2024). A shift uses no measured value. The valence edge of InAs is its bulk's, at the layer's middle in the clean stack, in each functional's own bands, and a crystal's includes spin–orbit coupling. Its distance from this cell's last filled level is our DFT code's, with r²SCAN's for PBEsol. A measurement from the Fermi level is higher by that level's height over the edge. Against measurements, this study's HSE06 values (r²SCAN's at metals) were off on average by 0.32 eV (28.4%) in 55 shifts of atoms at interfaces or defects (with the right sign in 50 of the 51 of 0.3 eV or more), 0.33 eV (12.1%) in 16 shifts between layers (with the right sign in 16 of the 16 of 0.3 eV or more) and 0.42 eV (42% of a typical shift of 1 eV) in 38 lines counted from another element's or from a metal's Fermi level. Our marks are 25% with nine right signs in ten for each of the first two groups, and 0.5 eV for the third. By those, the first misses. Without GeO₂'s values, whose miss led us to change Ge's PAW file, the first group was 0.29 eV (26.6%) off, and the first misses. 49 more measured values have no calculated one. A measured peak's assignment to a bonding is itself often inferred, and some were measured on another shell, as Ga's and Ge's 3d. Of the shifts in the first two groups, O's 12 were 0.50 eV (32.1%) off. As a test of the frozen core, HSE06's shifts between gas molecules were set against all-electron ΔSCF in PySCF: O 1s was, on average over 15 shifts, 0.02 eV (1%) off. Each value is one atom's, in one small model, and atoms of one bonding differ by a few tenths of an eV in a glass. The core is frozen but for the hole."}, {"for": ["O105 in a stack of Al₂O₃ on In-terminated InP(001), 0.3 Å into the InP from interface 1", "O117 in a stack of Al₂O₃ on In-terminated InP(001), 0.8 Å into the amorphous Al₂O₃ from interface 2", "O120 in a stack of Al₂O₃ on In-terminated InP(001), 0.3 Å into the InP from interface 2"], "about": "XPS binding energies by ΔSCF in VASP 6.6.1, with plane waves to 420 eV and PAW potentials, in the screened hybrid HSE06, the meta-GGA r²SCAN and the GGA PBEsol, each self-consistent. A binding energy is the total energy with one core electron taken from one atom, less the ground state's, with the atoms held. The valence electrons relax about the hole. The hole is spherical and has no spin, and the other core electrons are frozen, so there are no multiplets, spin–orbit splittings, satellites or widths. The structures were relaxed beforehand in our DFT code's HSE06. The runs have the one k-point (¼, ¼, ¼). The electron leaves the cell, and the hole's periodic images are removed by this study's own solution of Komsa and Pasquarello's model, with the layers' calculated optical permittivities. That leaves a lone hole at its nearest interface, with the thick layer on each side going on for ever, and with any layer of under 8.5 Å between them as it is. No layer has free carriers. Each binding energy is calculated as a difference from the same line in a gas, and put on an absolute scale by the measured O 1s at 539.9 eV in H₂O (as given in Huang, J. Chem. Theory Comput., 20, 7990, 2024). A shift uses no measured value. The valence edge of InP is its bulk's, at the layer's middle in the clean stack, in each functional's own bands, and a crystal's includes spin–orbit coupling. Its distance from this cell's last filled level is our DFT code's, with r²SCAN's for PBEsol. A measurement from the Fermi level is higher by that level's height over the edge. Against measurements, this study's HSE06 values (r²SCAN's at metals) were off on average by 0.32 eV (28.4%) in 55 shifts of atoms at interfaces or defects (with the right sign in 50 of the 51 of 0.3 eV or more), 0.33 eV (12.1%) in 16 shifts between layers (with the right sign in 16 of the 16 of 0.3 eV or more) and 0.42 eV (42% of a typical shift of 1 eV) in 38 lines counted from another element's or from a metal's Fermi level. Our marks are 25% with nine right signs in ten for each of the first two groups, and 0.5 eV for the third. By those, the first misses. Without GeO₂'s values, whose miss led us to change Ge's PAW file, the first group was 0.29 eV (26.6%) off, and the first misses. 49 more measured values have no calculated one. A measured peak's assignment to a bonding is itself often inferred, and some were measured on another shell, as Ga's and Ge's 3d. Of the shifts in the first two groups, O's 12 were 0.50 eV (32.1%) off. As a test of the frozen core, HSE06's shifts between gas molecules were set against all-electron ΔSCF in PySCF: O 1s was, on average over 15 shifts, 0.02 eV (1%) off. Each value is one atom's, in one small model, and atoms of one bonding differ by a few tenths of an eV in a glass. The core is frozen but for the hole."}], "members": [{"member": "O103 in a stack of Al₂O₃ on In-terminated InAs(001), 0.2 Å into the InAs from interface 2", "HSE06": -1.31, "r²SCAN": -1.33, "PBEsol": -1.24}, {"member": "O105 in a stack of Al₂O₃ on In-terminated InP(001), 0.3 Å into the InP from interface 1", "note": "The disorder of so small a cell leaves a built-in field of about 0.5 V/nm in the film, in HSE06, which shifts its levels with depth.", "HSE06": -0.75, "r²SCAN": -0.8, "PBEsol": -0.78}, {"member": "O117 in a stack of Al₂O₃ on In-terminated InP(001), 0.8 Å into the amorphous Al₂O₃ from interface 2", "note": "The disorder of so small a cell leaves a built-in field of about 0.5 V/nm in the film, in HSE06, which shifts its levels with depth.", "HSE06": -0.42, "r²SCAN": -0.48, "PBEsol": -0.47}, {"member": "O120 in a stack of Al₂O₃ on In-terminated InP(001), 0.3 Å into the InP from interface 2", "note": "The disorder of so small a cell leaves a built-in field of about 0.5 V/nm in the film, in HSE06, which shifts its levels with depth.", "HSE06": -1.27, "r²SCAN": -1.31, "PBEsol": -1.22}, {"member": "O91 in a stack of Al₂O₃ on In-terminated InAs(001), 0.1 Å into the amorphous Al₂O₃ from interface 1", "HSE06": -0.89, "r²SCAN": -0.94, "PBEsol": -0.92}], "agreement": {"margin": 0.1, "all methods": {"on_each_member's_sign": {"agree": 5, "disagree": 0}, "on_each_pair's_order": {"agree": 9, "disagree": 0, "too_close_to_tell": 1}}, "r²SCAN against HSE06": {"on_each_member's_sign": {"agree": 5, "disagree": 0}, "on_each_pair's_order": {"agree": 9, "disagree": 0, "too_close_to_tell": 1}, "mean_difference": -0.044, "mean_absolute_difference_as_percent_of_the_mean_size": 4.7, "mean_absolute_difference_in_changes_between_members_as_percent_of_their_mean_size": 3.9}, "PBEsol against HSE06": {"on_each_member's_sign": {"agree": 5, "disagree": 0}, "on_each_pair's_order": {"agree": 9, "disagree": 0, "too_close_to_tell": 1}, "mean_difference": 0.002, "mean_absolute_difference_as_percent_of_the_mean_size": 5.0, "mean_absolute_difference_in_changes_between_members_as_percent_of_their_mean_size": 13.9}}}]}